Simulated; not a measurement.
{"formula": "Li2IrO3", "space_group": "C2/m", "property": "relaxed structure and ground state", "method": {"name": "PBE0", "program": "dft", "in_general": "The crystal is relaxed with density functional theory in a plane-wave PAW code, using PBE0, a hybrid functional with a quarter of exact exchange, with spin. DFT starts from a learned potential's guess (PET-MAD or PET-OMat) where that lies near the starting structure, and from the starting structure too where the guess goes far. A few collinear magnetic orders are tried wherever a moment survives, and the relaxation keeps the starting symmetry unless such an order lowers it. All this is at 0 K, for perfectly ordered crystals, without zero-point energy, spin–orbit coupling, a Hubbard U or long-range dispersion forces. Here r²SCAN relaxes each crystal first and searches its magnetic orders. PBE0 then relaxes it again on a coarser k-mesh, and its energy is corrected to the usual mesh by the change that r²SCAN shows between the two. In HSE06, where we tested it, that leaves an error of about 2 meV per atom in an insulator, and up to 20 in a metal. Where both functionals give a crystal no moments and a gap of over 0.15 eV, and r²SCAN shows that the coarser mesh displaces its structure, that is corrected in the same way."}, "structure": {"cell": {"a": 5.177, "b": 8.805, "c": 5.113, "beta": 110.24}, "sites": [["Li", "2a", 0, 0, 0], ["Li", "2d", 0, 0.5, 0.5], ["Li", "4g", 0, 0.341, 0], ["Ir", "4h", 0, 0.1664, 0.5], ["O", "4i", 0.2363, 0, 0.7374], ["O", "8j", 0.2489, 0.1739, 0.2706]], "relaxed_in": "PBE0", "starting_structure": "a calculated one from the Open Quantum Materials Database", "before_relaxation": {"space_group": "C2/m", "cell": {"a": 5.083, "b": 8.891, "c": 5.096, "beta": 109.39}, "sites": [["Li", "2a", 0, 0, 0], ["Li", "2d", 0, 0.5, 0.5], ["Li", "4g", 0, 0.3411, 0], ["Ir", "4h", 0, 0.1682, 0.5], ["O", "4i", 0.2366, 0, 0.7368], ["O", "8j", 0.2483, 0.1704, 0.2579]]}}, "values": {"volume_Å3_per_atom": 9.11, "density_g_per_cm3": 7.72, "formation_energy_eV_per_atom": -1.442, "band_gap_eV": 2.34, "least_direct_gap_eV": 2.36, "magnetic_order": "antiferromagnetic", "net_spin_moment_μB_per_formula_unit": 0.0, "largest_atomic_spin_moment_μB": 0.52}, "notes_on_the_results": {"notes": ["Relaxed Li₂IrO₃: space group C2/m, 12 atoms in the primitive cell, 9.11 Å³ per atom, 7.72 g/cm³", "Neighbours: Li1 has 6 O (2 at 2.11 and 4 at 2.16 Å) [LiO₆ octahedron, angles 87 to 93°]. Li2 has 6 O (4 at 2.09 and 2 at 2.12 Å) [LiO₆ octahedron, angles 86 to 94°]. Li3 has 6 O (2 at 2.09, 2 at 2.12 and 2 at 2.21 Å) [LiO₆ octahedron, angles 85 to 96°]. Ir has 6 O (2 at 2.00 and 4 at 2.02 Å) [IrO₆ octahedron, angles 84 to 93°]. O1 has 2 Ir at 2.02 Å and 4 Li (2 at 2.09, 1 at 2.11 and 1 at 2.12 Å). O2 has 2 Ir at 2.00 and 2.02 Å and 4 Li at 2.09 to 2.21 Å. The shortest Li–Li distance is 2.80 Å, Ir–Ir 2.93 Å and Li–Ir 2.94 Å.", "Formation energy: −1.442 eV per atom, from bcc Li (space group Im-3m), fcc Ir (space group Fm-3m) and O₂ molecules.", "Magnetism: undecided, since PBE0 can't rank its best parallel and opposed orders. The results here are for the one that is antiferromagnetic, with no net moment. Spins are parallel out to 2.93 Å, and opposed in half of the Ir–Ir pairs at 2.98 Å. The spins form (110) layers 1.4 to 2.8 Å apart, two up and two down. The moments within atomic spheres, whose radii are about 0.4 of each atom's shortest bond and so grow with it, are Ir ±0.51; O1 ±0.11 and ±0.03; O2 ±0.10 and ±0.03 μB. r²SCAN searched the magnetic orders from 13 collinear starts, and its best with opposed spins was then relaxed in PBE0 too. In PBE0 that lies 0.8 meV per Ir above parallel spins, which is too little to rank them. The order that can't be ranked against this one has a net moment. r²SCAN favours opposed spins, so an order that wasn't run in PBE0 may lie lower than either. So that difference isn't given as the energy between orders. In r²SCAN itself, the best order with opposed spins lies 10.1 meV per Ir below parallel spins. The parallel state has little or no gap there.", "This state strains the crystal by up to 1.3% and shifts atoms by up to 0.07 Å, which is averaged out in the structure above. Before that averaging, Ir has 6 O at 1.97 to 2.06 Å.", "r²SCAN had relaxed the crystal to 8.99 Å³ per atom.", "Band gap (PBE0): 2.34 eV, indirect. The least direct gap is 2.36 eV. That is in the zone of the magnetic cell, which is twice as large as the crystal's primitive cell and folds its bands. On this structure r²SCAN's gap is 0.26 eV, and direct."]}, "run_times": {"this_calculation": ["r²SCAN single point, 5 runs (12 atoms): from 8 s (192 k-points, light settings) to 12 s (192 k-points, spin-polarised, light settings) on 4 vCPUs, summing to 48 s.", "r²SCAN single point, 22 runs (spin-polarised): from 7 s (24 atoms, 96 k-points, light settings) to 34 s (24 atoms, 440 k-points) on 16 vCPUs, summing to 5.4 min.", "r²SCAN relaxation, 6 runs: from 9 s (12 atoms, 360 k-points, 6 steps) to 98 s (24 atoms, 192 k-points, spin-polarised, 13 steps) on 16 vCPUs, summing to 4.7 min.", "r²SCAN single point (12 atoms, 192 k-points, spin-polarised, light settings): 84 s on 4 vCPUs (AMD EPYC).", "PBE0 single point, 5 runs (spin-polarised): from 45 s (24 atoms, 40 k-points) to 3.7 min (24 atoms, 32 k-points) on 16 vCPUs, summing to 7.8 min.", "PBEsol+U single point, 11 runs (spin-polarised): from 5 s (24 atoms, 12 k-points) to 23 s (24 atoms, 18 k-points) on 4 vCPUs, summing to 2.5 min.", "PBEsol+U search for the lowest filling of the orbitals, 3 runs (spin-polarised, light settings): from 67 s (24 atoms, 12 k-points) to 4.0 min (24 atoms, 18 k-points) on 4 vCPUs, summing to 6.8 min.", "PBE0 single point, 3 runs (spin-polarised): from 50 s (12 atoms, 80 k-points) to 9.7 min (24 atoms, 40 k-points) on 16 vCPUs, summing to 15 min.", "PBE0 relaxation, 2 runs (spin-polarised): 10 min (12 atoms, 80 k-points, 6 steps) and 1.9 h (24 atoms, 40 k-points, 11 steps) on 16 vCPUs.", "PBE0 relaxation (24 atoms, 40 k-points, spin-polarised, 6 steps): 3.6 min on 16 vCPUs (AMD EPYC).", "r²SCAN single point with band energies, 2 runs (24 atoms, 192 k-points, spin-polarised): 59 s (bands at 348 k-points) and 64 s (bands at 88 k-points) on 16 vCPUs.", "PBE0 single point with band energies (24 atoms, 32 k-points, bands at 6 k-points, spin-polarised): 8.5 min on 16 vCPUs (Intel Xeon).", "Together these used 46 vCPU-hours."]}}